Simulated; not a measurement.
{"formula": "La2Co2Al", "space_group": "C2/c", "property": "magnetic moments under pressure", "method": {"name": "r²SCAN, from cells of slightly less and more volume with the shape and atoms relaxed, at 0 K", "program": "dft", "known_error": "In our tests of r²SCAN on three strongly magnetic metals, the net moment's fall with pressure was within 12% of the measured one in two of them, but three times too small in YFe₂, and in 29 crystals whose d ln m/d ln V was 1 or more, another meta-GGA found no magnetic order in half, and typically differed by a factor of two in the rest."}, "notes": ["The remaining notes are on the crystal's structure and ground state.", "r²SCAN puts the magnetic metals Cr, Fe and Co too low in energy beside many of their compounds, so one that has been made can seem unstable, most of all where that element is among its competing phases.", "r²SCAN can give a metal moments that are too large, or that the real one lacks, and can choose the wrong order."], "caution": "The crystal's structure or ground state is in some doubt; see the notes after the results.", "structure": {"cell": {"a": 9.517, "b": 5.791, "c": 7.835, "beta": 105.07}, "sites": [["La", "8f", 0.1448, 0.1465, 0.1481], ["Co", "8f", 0.1439, 0.3515, 0.5105], ["Al", "4e", 0, 0.6174, 0.25]], "relaxed_in": "r²SCAN", "starting_structure": "a calculated one from the Alexandria database"}, "values": {"log_moment_slope_with_log_volume": 4.64, "hydrostatic_bulk_modulus_GPa": 58.7}, "ground_state": {"method": "r²SCAN", "program": "dft", "energy_above_hull_meV_per_atom": 117, "magnetic_order": "antiferromagnetic"}, "notes_on_the_results": {"notes": ["With 2% less and more volume (steps of 0.02 in ln V), and the shape and atoms relaxed, in the same magnetic order, the pressure changes by +1.30 and −1.05 GPa, which is a bulk modulus of 58.7 GPa. Each 1% of volume changes a by 0.22%, b by 0.44% and c by 0.20%, and the angles too.", "The integral of the spin density's size, which is 0.60 μB per atom, changes by −8.63% when squeezed and by +9.94% when stretched, so d ln m/d ln V is 4.64.", "The remaining notes are on the crystal's structure and ground state.", "Learned potentials relaxed some other structures of this formula and put them higher, and DFT didn't calculate them, so one may still be lower."]}, "run_times": {"this_property": ["r²SCAN relaxation in a fixed cell, 9 runs (20 atoms, 240 k-points, spin-polarised): from 81 s (2 steps) to 7.1 min (5 steps) on 16 vCPUs, summing to 30 min."]}}